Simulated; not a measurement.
{"formula": "La2Br5", "space_group": "P2_1/m", "property": "orbital make-up of the electronic states", "method": {"name": "r²SCAN+rVV10, with Löwdin's projections of the states", "program": "our DFT code", "known_error": "In our tests on 61 crystals, our DFT code and VASP agreed within 0.05 eV on a centre and 1 point on a share nine times in ten, but another choice of orbitals often changes a share by 10 to 60% of itself, and typically moves a centre by 0.1 eV, or by 0.3 for an early metal's d and 0.7 for a metal's p."}, "notes": ["Our DFT code projects the states on free atoms' orbitals, made orthogonal by Löwdin's method, and our own script averages over energy, so counts and shares are approximate.", "A shell's centre is the mean energy of the middle 80% of its filled states, over all its element's atoms, and its marks are the means around their 10% and 90% points. Its count includes its share of the bonds, so a formally empty shell has one too.", "Energies are from the valence-band top, and states are counted down to −12 eV, or −17 for La 5d and Br 4p. A shell may have gaps between its marks, so its centre is a mean and needn't be a level. Weight in a distant band can pull a mark far out, and the centre too.", "The shares of the highest filled and the lowest empty state are means over any states that are degenerate with them. Those within 0.3 eV can differ, since a flatter band nearby can outweigh that state.", "The rest of the states lies in shells that aren't named, such as most elements' outer s, or in no orbital, as between the atoms. Most metals' empty p shells aren't projected on, so their neighbours' counts and shares take in part of that weight.", "The d shell of La is wide enough to take in part of the neighbours' states, so its weight in the filled states can be too high.", "The f shell of La is empty in the free atom, so its count is mixed in from other states, and its weight in the filled states depends much on the projection.", "r²SCAN puts the empty f levels of La too low, so their share of the lowest empty states can be too high.", "These states are calculated without spin–orbit coupling, which would split Br 4p.", "The remaining notes are on the crystal's structure and ground state.", "r²SCAN+rVV10 can choose the wrong magnetic order, or give one to a crystal that really has none."], "caution": "The crystal's structure or ground state is in some doubt; see the notes after the results.", "values": {"filled_shells": {"La 5d": {"electrons_per_atom": 1.8, "centre_eV": null, "lower_mark_eV": null, "upper_mark_eV": -0.1}, "La 4f": {"electrons_per_atom": 0.2, "centre_eV": -3.08, "lower_mark_eV": -4.9, "upper_mark_eV": 0.0}, "Br 4p": {"electrons_per_atom": 5.3, "centre_eV": -4.4, "lower_mark_eV": -5.6, "upper_mark_eV": -3.4}}, "shares_within_0.3_eV_of_the_valence_band_top_percent": {"La 5d": 70, "La 4f": 11, "Br 4p": 8, "the rest": 10}, "shares_within_0.3_eV_of_the_conduction_band_bottom_percent": {"La 5d": 73, "La 4f": 15, "Br 4p": 5, "the rest": 7}, "shares_of_the_highest_filled_state_percent": {"La 5d": 71, "La 4f": 13, "Br 4p": 8, "the rest": 7}, "shares_of_the_lowest_empty_state_percent": {"La 5d": 81, "Br 4p": 7, "La 4f": 4, "the rest": 8}}, "structure": {"cell": {"a": 7.822, "b": 4.267, "c": 13.434, "beta": 91.58}, "sites": [["La", "2e", 0.0703, 0.25, 0.3373], ["La", "2e", 0.5731, 0.25, 0.8404], ["Br", "2e", 0.1518, 0.25, 0.5685], ["Br", "2e", 0.3073, 0.25, 0.0104], ["Br", "2e", 0.6526, 0.25, 0.6194], ["Br", "2e", 0.6747, 0.25, 0.2308], ["Br", "2e", 0.9573, 0.25, 0.825]], "relaxed_in": "r²SCAN+rVV10", "starting_structure": "a measured one from the Crystallography Open Database"}, "ground_state": {"method": "r²SCAN+rVV10", "program": "our DFT code", "energy_above_hull_meV_per_atom": 0, "magnetic_order": "antiferromagnetic", "kind_of_order_is_decided_in_this_method": false}, "notes_on_the_results": {"notes": ["Part of La 5d lies far down, among the s bands, which pull its lower mark down to −12.2 eV, and can pull its centre too, which comes out at −4.41 eV, so neither is given as a value.", "The remaining notes are on the crystal's structure and ground state.", "The magnetic order is undecided, since the lowest states are too close to rank with confidence.", "The gap depends on the order: in r²SCAN+rVV10 and on the same k-points, another state, with a net moment of 1.0 μB per formula unit, has a gap that is 0.21 eV narrower.", "Where a spin is spread over several atoms, as here, the gap in r²SCAN+rVV10 was typically about half of HSE06's in our tests."]}, "run_times": {"this_property": ["Our DFT code, r²SCAN+rVV10 single point with density of states (28 atoms, 63 k-points, 260-point k-mesh for the density of states, spin-polarised): 3.1 min on 16 vCPUs (AMD EPYC)."]}}